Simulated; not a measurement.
{"formula": "Ca3PdCu8", "space_group": "R3m", "property": "optical response and colour of a metal", "method": {"name": "r²SCAN", "program": "dft", "known_error": "In our tests on 21 metals, its reflectance near 633 nm missed the measured one by 4 percentage points in the median, but by 19 to 28 in copper, TiN and AuAl₂, and in an earlier test by 38 in VN."}, "notes": ["The spectrum is that of independent particles, without local fields or spin–orbit coupling. The free electrons' damping isn't calculated, but taken as 0.1 eV. The transitions between bands are smeared by 0.1 eV, and their lifetimes, which would smooth peaks and dips, are left out.", "A reflectance is a flat surface's at normal incidence, and the colour is that of its mirror reflection in daylight. They and ε are means over polarisations. The film is free-standing and has that mean ε, and the sunlight is AM1.5G. The sphere is far smaller than the wavelength, and a value for a range is a mean over photon energy.", "r²SCAN puts the filled d bands of Cu too high, so any transitions from them begin too low, in a true metal by some tenths of an eV.", "The lowest plasmon is taken as the first energy at which ε₁ rises through zero with an ε₂ under 2, or under 5 if that zero is sharp. The strongest peak of energy loss can lie far higher. Over 8 eV ε₁ often grazes zero, so the plasmon can be many eV wide, and another zero could have counted. Its energy hasn't been tested against measurement."], "values": {"unscreened_plasma_energy_of_free_electrons_eV": 4.11, "least_unscreened_plasma_energy_over_polarisations_eV": 3.9, "polarisation_of_plasmon_and_onset": "none, as they are those of the mean ε", "lowest_plasmon_eV": 9.35, "interband_onset_eV": null, "reflectance_percent": {"450 nm": 55, "550 nm": 58, "633 nm": 59, "650 nm": 63}, "permittivity_at_633_nm": {"ε1": -6.5, "ε2": 10}, "interband_ε2": {"0.5 eV": 100, "0.75 eV": 60, "1 eV": 45, "1.25 eV": 23, "1.5 eV": 15, "2 eV": 11, "3 eV": 7.5, "5 eV": 5.1}, "plasmonic_quality_−ε1/ε2_at_633_nm": 0.64, "colour_CIELAB": {"L*": 80, "a*": 0, "b*": 2, "C*": 2}, "sunlight_absorbed_by_an_opaque_piece_percent": 31, "daylight_through_a_10_nm_film_percent": 35, "width_of_hyperbolic_range_eV": 0.0, "absorption_of_a_small_sphere_in_water_um2_per_um3": {"400 to 700 nm": 26, "700 to 1350 nm": 4.0}, "mean_interband_ε2_from_800_to_2500_nm": 44}, "structure": {"cell": {"a": 5.096, "c": 25.117}, "sites": [["Ca", "3a", 0, 0, 0], ["Ca", "3a", 0, 0, 0.13], ["Ca", "3a", 0, 0, 0.5176], ["Pd", "3a", 0, 0, 0.6375], ["Cu", "3a", 0, 0, 0.3188], ["Cu", "3a", 0, 0, 0.8189], ["Cu", "9b", 0.1679, 0.8321, 0.4004], ["Cu", "9b", 0.1688, 0.8312, 0.9041]], "relaxed_in": "r²SCAN", "starting_structure": "a calculated one from the Alexandria database"}, "ground_state": {"method": "r²SCAN", "program": "dft", "energy_above_hull_meV_per_atom": 89, "magnetic_order": "none"}, "notes_on_the_results": {"notes": ["The free electrons' plasma energy is 4.11 eV (4.2 across c and 3.9 along c). With the transitions between bands, the lowest plasmon lies at 9.35 eV, where the mean ε₁ rises through zero and ε₂, with the free electrons' part, is 1.4.", "The mean ε₂ of the transitions between bands is already over 1 at 0.3 eV, the lowest energy that is looked at, so no onset is given. A clear window, in which it stays under 1 just above the plasmon, is looked for only where the plasmon lies under 5 eV.", "The absorption of a small sphere of it in water has no strong, clear peak between 0.5 and 5 eV, but rises to 88 μm² per μm³ by 5 eV. The sphere's plasmon needs ε₁ near −3.5 and a small ε₂."]}, "run_times": {"this_property": ["r²SCAN single point with independent-particle optics (12 atoms, 392 k-points, 178 bands, k·p interpolation between the k-points): 3.9 min on 4 vCPUs (Intel Xeon)."]}}